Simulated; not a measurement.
{"formula": "LaSc2Ga3", "space_group": "P4/mmm", "property": "optical response and colour of a metal", "method": {"name": "r²SCAN", "program": "dft", "known_error": "In our tests on 21 metals, its reflectance near 633 nm missed the measured one by 4 percentage points in the median, but by 19 to 28 in copper, TiN and AuAl₂, and in an earlier test by 38 in VN."}, "notes": ["The spectrum is that of independent particles, without local fields or spin–orbit coupling. The free electrons' damping isn't calculated, but taken as 0.1 eV. The transitions between bands are smeared by 0.1 eV, and their lifetimes, which would smooth peaks and dips, are left out.", "A reflectance is a flat surface's at normal incidence, and the colour is that of its mirror reflection in daylight. They and ε are means over polarisations. The film is free-standing and has that mean ε, and the sunlight is AM1.5G. The sphere is far smaller than the wavelength, and a value for a range is a mean over photon energy.", "r²SCAN misplaces the f levels of La, so the transitions from or to them are unreliable.", "The lowest plasmon is taken as the first energy at which ε₁ rises through zero with an ε₂ under 2, or under 5 if that zero is sharp. The strongest peak of energy loss can lie far higher. Over 8 eV ε₁ often grazes zero, so the plasmon can be many eV wide, and another zero could have counted. Its energy hasn't been tested against measurement."], "values": {"unscreened_plasma_energy_of_free_electrons_eV": 3.37, "least_unscreened_plasma_energy_over_polarisations_eV": 1.99, "polarisation_of_plasmon_and_onset": "across c", "lowest_plasmon_eV": 13.4, "interband_onset_eV": null, "reflectance_percent": {"450 nm": 56, "550 nm": 57, "633 nm": 61, "650 nm": 61}, "permittivity_at_633_nm": {"ε1": -4.3, "ε2": 25}, "interband_ε2": {"0.5 eV": 23, "0.75 eV": 50, "1 eV": 45, "1.25 eV": 49, "1.5 eV": 33, "2 eV": 24, "3 eV": 15, "5 eV": 7.1}, "plasmonic_quality_−ε1/ε2_at_633_nm": 0.17, "colour_CIELAB": {"L*": 81, "a*": 2, "b*": 2, "C*": 3}, "sunlight_absorbed_by_an_opaque_piece_percent": 39, "daylight_through_a_10_nm_film_percent": 21, "width_of_hyperbolic_range_eV": 0.09, "absorption_of_a_small_sphere_in_water_um2_per_um3": {"400 to 700 nm": 14, "700 to 1350 nm": 3.8}, "mean_interband_ε2_from_800_to_2500_nm": 42}, "structure": {"cell": {"a": 3.473, "c": 10.503}, "sites": [["La", "1a", 0, 0, 0], ["Sc", "2g", 0, 0, 0.3481], ["Ga", "1d", 0.5, 0.5, 0.5], ["Ga", "2h", 0.5, 0.5, 0.2024]], "relaxed_in": "r²SCAN", "starting_structure": "a calculated one from the Alexandria database"}, "ground_state": {"method": "r²SCAN", "program": "dft", "energy_above_hull_meV_per_atom": 80, "magnetic_order": "none"}, "notes_on_the_results": {"notes": ["The free electrons' plasma energy is 3.37 eV (3.9 across c and 2.0 along c). The plasmon is given for light polarised across c, where the crystal conducts best. That polarisation's ε₁ first rises through zero at 0.49 eV, but with an ε₂ of 29 that is too damped to count as a plasmon. The lowest zero that is sharp, or has little loss, is the plasmon at 13.40 eV.", "Up to 8 eV, the mean ε₂ of the transitions between bands has local peaks of 51 at 1.2 eV and 10 at 5.8 eV. For light polarised across c, the ε₂ of the transitions between bands is already over 1 at 0.3 eV, the lowest energy that is looked at, so no onset is given. A clear window, in which it stays under 1 just above the plasmon, is looked for only where the plasmon lies under 5 eV.", "At 633 nm, by axis, ε is −7.6 + 24i across c and 2.4 + 28i along c. Depending on the polarisation, it reflects 63% across c and 58% along c, a contrast of 5 points.", "The absorption of a small sphere of it in water has no strong, clear peak between 0.5 and 5 eV, but rises to 69 μm² per μm³ by 5 eV. The sphere's plasmon needs ε₁ near −3.5 and a small ε₂.", "From 0.31 eV to 0.40 eV the crystal is hyperbolic: ε₁ is negative for one polarisation and positive for another, and in both larger in size than ε₂. The loss matters least at 0.35 eV, where ε is −60 + 40i across c and 37 + 24i along c. Its lower end is set by the positive ε₁, and just beyond it ε is 24 + 27i along c. Its upper end is set by the negative ε₁, and just beyond it ε is −28 + 31i across c."]}, "run_times": {"this_property": ["r²SCAN single point with independent-particle optics (6 atoms, 486 k-points, 97 bands, k·p interpolation between the k-points): 64 s on 4 vCPUs (AMD EPYC)."]}}